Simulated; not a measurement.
{"title": "Electromigration barriers: the Hf adatom on Al3Hf(112)", "crystal": {"formula": "Al3Hf", "structure": "D022", "space group": "I4/mmm (139)", "r²SCAN conventional cell's edges in Å, and its angles": [3.922, 3.922, 8.856, 90.0, 90.0, 90.0]}, "face": "A bare cut whose top atoms have shifted to the lowest form that was found within its own cell, 0.02 J/m² under the relaxed ideal cut in r²SCAN. The learned potentials PET-MAD and PET-OMat proposed such forms, and DFT relaxed their lowest few. Such a form can have a whole layer shifted, or two atoms exchanged. There was no search for a wider reconstruction or for segregation. It has Al outermost. The face was chosen before that search, among relaxed ideal cuts. Of the 5 densest lattice planes that were compared, this had the lowest r²SCAN surface energy, as the mean of a cut's two sides.", "method": "Plane-wave PAW DFT, in a periodic slab of 80 atoms, 9.4 Å thick, with its lowest layers held, about 15 Å of vacuum and a dipole correction, at the perfect crystal's lattice at 0 K, with no spin–orbit coupling or zero-point energy. The learned potential PET-MAD proposed the starting structures, and gives none of the values. Structures and vibrations are r²SCAN's, without spin, with 0.25 eV of Gaussian smearing and k-points about 0.19 Å⁻¹ apart. Energies are single points on an interpolated mesh that is twice as fine, extrapolated from 0.15 eV of smearing to none, each with a search for lower electronic and magnetic states at 0.28 Å⁻¹. PBEsol and RPBE take those structures, scaled to their own volumes of the crystal. The smooth cutoff's middle is 360 eV in r²SCAN and 360 eV in the others. The vibrations of form 2, form 3, form 4 and the saddle of hop 3 were run separately, in 20 minutes on an H100, and aren't among its listed runs.", "lab_check": "This method missed its lab check. The main method differed from 11 measured barriers of a metal's own adatom, on faces of Al, Cu, Ir, Rh and W, by 22% on average (9 too high), and gave no value for 1 more. Our limit for passing is 20%. Vacancies, formation energies and compounds' faces are unchecked.", "our_tests": "In r²SCAN, on pure metals, larger slabs moved 47 defects' easiest barriers on average by 5% of their mean size (0.29 eV at most, and 8 by over 10%), their formation energies by 10% (0.22 eV, and 22), and 39 activation energies by 4% (0.28 eV, and 7). Denser k-points moved barriers and activation energies by under 1% on average, and δD's prefactor by up to twofold. Compounds' faces weren't tested so. A search can miss a lower form or route. ", "about": "As this defect travels it carries 1 Hf atom with it. A migration barrier is the highest saddle of the lowest route found on which the defect advances without end, over the lowest form that has the same atoms, which needn't lie on that route. How much it carries depends on its number too, so the activation energy adds its formation energy, with atoms taken from or given to the bulk. That is an effective energy at 300 °C, with the chemical potentials that the bulk's single defects set at the exact composition. δD is its number per area in equilibrium, with its vibrations' entropy, times its diffusion coefficient and an atom's volume, on a terrace with no steps or thermal expansion. Neither δD nor the activation energy is given where it forms for under 0.15 eV in this slab, since a face with so cheap a defect wouldn't stay in this form. Rates are from classical harmonic transition-state theory, with the forms in equilibrium with each other, and are poor for barriers under about 0.15 eV. All methods use r²SCAN's vibrations of all the free atoms, in which any mode under 0.6 THz counts as that, but for a saddle's unstable one. Diffusion is that of a walk on the listed hops. A hop with no prefactor of its own takes that of r²SCAN's limiting one, and a form with no vibrations of its own takes the entropy of r²SCAN's lowest. The walk's count of parallel paths can be threefold off. The temperatures stand for a working chip, an accelerated test and the hottest step in making its wiring, at zero pressure. The current's force isn't calculated here. Lengths are in Å, volumes in Å³, charges in e and moments in μB. Bader charges are rough, and are left out where the program found their basins unstable. In r²SCAN the Hf adatom on (112) rests at 0 K as Hf on Al's site and Al adatom, which is 1.12 eV lower, and its barrier counts from there.", "search": {"about": "The potential tried the extra atom's hops, alone and in exchange with a neighbour. The defect could have at most two further misplaced atoms or empty sites, within about 5 Å, and no deeper than 1.6 Å. It sought no saddle over 7 eV. r²SCAN screened the likely hops by single points, and refined the lowest routes by climbing-image elastic bands.", "on the potential": {"forms": 12, "elastic bands": 139}, "in r²SCAN": {"single points": 22, "relaxations": 7, "elastic bands": 3}}, "supercell": [[10.4496, 5.5465, 0.0], [0.0, 11.093, 0.0], [0.0, 0.0, 24.0]], "top layers of the clean face, in r²SCAN": {"Al": {}, "Hf": {}}, "forms, with energies over each method's lowest": [{"form": 1, "energy, eV": {"r²SCAN": 0.0, "PBEsol": 0.01, "RPBE": 0.0}, "in r²SCAN": {"parts": [{"part": "Hf on Al's site", "site's depth under the top": 0.0, "neighbours": {"Al": "2 at 2.80, 2 at 2.98, 2 at 3.16", "Hf": "2 at 2.88, 1 at 2.98"}, "moment": 0.31}, {"part": "Al adatom", "height over the top": 1.5, "straight beneath": "Hf, 3.7 down", "neighbours": {"Al": "1 at 2.55, 2 at 2.56"}}], "the parts' distances from each other, from an antisite's lattice site": [3.81], "structure": {"elements, in order": "Al24Hf8Al36Hf13", "positions": [[4.5616, 2.7733, 6.5], [1.9492, 1.3866, 6.5], [1.9492, 4.1599, 6.5], [0.8088, 11.093, 8.8504], [3.4212, 4.1599, 8.8504], [3.4212, 12.4797, 8.8504], [4.5616, 8.3198, 6.5], [1.9492, 6.9331, 6.5], [1.9492, 9.7064, 6.5], [0.8088, 5.5465, 8.8504], [3.4212, 9.7064, 8.8504], [3.4212, 6.9331, 8.8504], [9.7864, 8.3198, 6.5], [7.174, 6.9331, 6.5], [7.174, 9.7064, 6.5], [6.0336, 5.5465, 8.8504], [8.646, 9.7064, 8.8504], [8.646, 6.9331, 8.8504], [9.7864, 13.8663, 6.5], [7.174, 12.4797, 6.5], [7.174, 4.1599, 6.5], [6.0336, 11.093, 8.8504], [8.646, 15.253, 8.8504], [8.646, 12.4796, 8.8504], [4.5616, 11.093, 6.5], [0.8088, 2.7733, 8.8504], [4.5616, 5.5465, 6.5], [0.8088, 8.3198, 8.8504], [9.7864, 5.5465, 6.5], [6.0336, 8.3198, 8.8504], [9.7864, 11.093, 6.5], [6.0336, 13.8663, 8.8504], [2.3365, 2.7733, 11.2025], [4.8974, 12.4939, 11.1894], [4.8974, 4.146, 11.1894], [4.1732, 11.0941, 13.4441], [1.2, 4.0744, 13.4607], [1.1997, 1.4729, 13.4602], [10.1207, 6.8486, 15.7685], [4.9197, 9.6846, 15.7633], [1.7883, 2.7734, 15.8384], [2.2741, 8.3198, 11.1874], [4.8873, 6.9396, 11.1537], [4.8874, 9.7001, 11.1537], [4.1726, 5.5458, 13.4446], [1.1919, 9.6206, 13.5191], [1.1922, 7.0187, 13.5195], [10.1193, 12.4533, 15.8305], [5.0236, 4.3925, 15.8621], [2.0818, 8.32, 15.939], [7.5095, 8.3199, 11.1751], [10.1278, 6.9533, 11.1484], [10.128, 9.6865, 11.1485], [9.4594, 5.5429, 13.3727], [6.376, 9.6146, 13.4363], [6.3759, 7.0251, 13.4361], [4.9197, 6.9552, 15.7632], [10.1194, 15.2794, 15.8302], [7.3001, 8.32, 15.8978], [7.4922, 13.8664, 11.175], [10.1236, 12.5022, 11.1473], [10.1235, 15.2305, 11.1472], [9.459, 11.0969, 13.3729], [6.4113, 4.0636, 13.4848], [6.4115, 12.5766, 13.4849], [3.7879, 13.8661, 17.4137], [10.1205, 9.7912, 15.7688], [5.0235, 12.2472, 15.8619], [2.2978, 11.0865, 11.2777], [3.7267, 2.7734, 13.6861], [2.2978, 5.5531, 11.2773], [3.7006, 8.32, 13.5464], [7.6312, 11.0573, 15.4624], [7.5335, 5.5409, 11.2814], [8.927, 8.3199, 13.5572], [2.4124, 5.4954, 15.6123], [7.5334, 11.0989, 11.2814], [8.9411, 13.8664, 13.5234], [2.4123, 11.1445, 15.6109], [7.6312, 5.5826, 15.4623], [7.3016, 2.7735, 16.0161]]}}}, {"form": 2, "energy, eV": {"r²SCAN": 0.06, "PBEsol": 0.0, "RPBE": 0.03}, "in r²SCAN": {"parts": [{"part": "Hf on Al's site", "site's depth under the top": 0.2}, {"part": "Al adatom", "height over the top": 1.83, "straight beneath": "no atom", "neighbours": {"Al": "1 at 2.60, 1 at 2.89", "Hf": "1 at 2.72, 1 at 2.92"}}], "the parts' distances from each other, from an antisite's lattice site": [3.08], "its vibrations' entropy over form 1's, in k": -0.6, "its share of these defects at 300 °C": 0.21}}, {"form": 3, "energy, eV": {"r²SCAN": 0.12, "PBEsol": 0.03, "RPBE": 0.07}, "in r²SCAN": {"parts": [{"part": "Hf on Al's site", "site's depth under the top": 0.0}, {"part": "Al adatom", "height over the top": 1.76, "straight beneath": "no atom", "neighbours": {"Al": "1 at 2.57, 1 at 2.83", "Hf": "1 at 2.75, 1 at 2.98"}}], "the parts' distances from each other, from an antisite's lattice site": [3.13], "its vibrations' entropy over form 1's, in k": -0.2, "its share of these defects at 300 °C": 0.09}}, {"form": 4, "energy, eV": {"r²SCAN": 0.12, "PBEsol": 0.11, "RPBE": 0.09}, "in r²SCAN": {"parts": [{"part": "Hf on Al's site", "site's depth under the top": 0.2, "moment": 0.28}, {"part": "Al adatom", "height over the top": 1.61, "straight beneath": "no atom", "neighbours": {"Al": "1 at 2.52, 1 at 2.58", "Hf": "1 at 2.85, 1 at 3.01"}}], "the parts' distances from each other, from an antisite's lattice site": [3.12], "its vibrations' entropy over form 1's, in k": -0.4, "its share of these defects at 300 °C": 0.08}}, {"form": 5, "energy, eV": {"r²SCAN": 1.12, "PBEsol": 1.0, "RPBE": 1.02}, "in r²SCAN": {"parts": [{"part": "Hf adatom", "height over the top": 1.73, "straight beneath": "Al, 8.8 down", "neighbours": {"Hf": "1 at 2.66", "Al": "2 at 2.78, 2 at 3.23"}, "moment": 0.61}]}}, {"form": 6, "energy, eV": {"r²SCAN": 1.21, "PBEsol": 1.12, "RPBE": 1.07}, "in r²SCAN": {"parts": [{"part": "Hf adatom", "height over the top": 1.51, "straight beneath": "Hf, 3.8 down", "neighbours": {"Al": "1 at 2.59, 2 at 2.74", "Hf": "2 at 3.30"}}]}}, {"form": 7, "energy, eV": {"r²SCAN": 1.64, "PBEsol": 1.56, "RPBE": 1.52}, "in r²SCAN": {"parts": [{"part": "Hf adatom", "height over the top": 1.87, "straight beneath": "no atom", "neighbours": {"Hf": "1 at 2.64", "Al": "2 at 2.80"}, "moment": 1.11}], "note": "It lies at a hop's highest point, with one unstable vibration, and so isn't counted as a resting form."}}], "hops, with energies likewise": [{"hop": 1, "from form": 7, "to form": 6, "moves": ["Hf goes 2.81 Å"], "saddle, eV": {"r²SCAN": 1.64, "PBEsol": 1.56, "RPBE": 1.52}, "r²SCAN Vineyard prefactor from form 1, THz": 17.0, "note": "Its highest point is an end."}, {"hop": 2, "from form": 7, "to form": 5, "moves": ["Hf goes 2.82 Å"], "saddle, eV": {"r²SCAN": 1.86, "PBEsol": 1.66, "RPBE": 1.61}, "r²SCAN Vineyard prefactor from form 1, THz": 39.0}, {"hop": 3, "from form": 5, "to form": 7, "moves": ["Hf goes 2.42 Å"], "saddle, eV": {"r²SCAN": 1.77, "PBEsol": 1.65, "RPBE": 1.67}, "r²SCAN Vineyard prefactor from form 1, THz": 52.0}], "directions": {"along [11-1]": {"the hops in one period of r²SCAN's route, each in some orientation and sense": [2, 3], "limiting hop": {"r²SCAN": 2, "PBEsol": 2, "RPBE": 3}, "migration barrier, eV": {"r²SCAN": 1.86, "PBEsol": 1.66, "RPBE": 1.67, "spread": "0.20 eV, or 12% of their mean size"}, "form 1 isn't on this route, whose barrier from its own lowest form is, in eV": {"r²SCAN": 0.75, "PBEsol": 0.66, "RPBE": 0.66}, "activation energy, with its formation, eV": {"r²SCAN": 3.43, "PBEsol": 3.35, "RPBE": 3.13, "spread": "0.31 eV, or 9% of their mean size"}, "rates": {"r²SCAN unstable mode, i THz": 0.9, "r²SCAN Vineyard prefactor from form 1, in the fixed cell, THz": 39.0, "prefactor in a method with another limiting hop or lowest form, from r²SCAN's vibrations of those, as used, THz": {"PBEsol": 71.0, "RPBE": 52.0}, "log10 of the passages over one such saddle each way, per second, over the number of defects in the lowest form": {"100 °C": {"r²SCAN": -11.6, "PBEsol": -8.6, "RPBE": -8.9, "spread": 3.0}, "300 °C": {"r²SCAN": -2.8, "PBEsol": -0.8, "RPBE": -1.0, "spread": 2.0}, "400 °C": {"r²SCAN": -0.4, "PBEsol": 1.4, "RPBE": 1.2, "spread": 1.8}}}, "log10 of the defect's own diffusion coefficient at 300 °C, in cm²/s": {"r²SCAN": -17.6, "PBEsol": -16.2, "RPBE": -16.1}, "log10 of δD, in cm³/s": {"100 °C": {"r²SCAN": -55.3, "PBEsol": -54.4, "RPBE": -51.1, "spread": 4.2}, "300 °C": {"r²SCAN": -39.2, "PBEsol": -38.6, "RPBE": -36.4, "spread": 2.8}, "400 °C": {"r²SCAN": -34.7, "PBEsol": -34.2, "RPBE": -32.4, "spread": 2.3}}, "limiting saddle, in r²SCAN": {"moving atoms": [{"element": "Hf", "off the straight line": 0.14, "neighbours": {"Al": "2 at 2.68", "Hf": "1 at 2.81"}, "moment": 0.59}], "structure": {"elements, in order": "Al24Hf8Al36Hf13", "positions": [[4.5616, 2.7733, 6.5], [1.9492, 1.3866, 6.5], [1.9492, 4.1599, 6.5], [0.8088, 11.093, 8.8504], [3.4212, 4.1599, 8.8504], [3.4212, 12.4796, 8.8504], [4.5616, 8.3198, 6.5], [1.9492, 6.9331, 6.5], [1.9492, 9.7064, 6.5], [0.8088, 5.5465, 8.8504], [3.4212, 9.7064, 8.8504], [3.4212, 6.9331, 8.8504], [9.7864, 8.3198, 6.5], [7.174, 6.9331, 6.5], [7.174, 9.7064, 6.5], [6.0336, 5.5465, 8.8504], [8.646, 9.7064, 8.8504], [8.646, 6.9331, 8.8504], [9.7864, 13.8663, 6.5], [7.174, 12.4796, 6.5], [7.174, 4.1599, 6.5], [6.0336, 11.093, 8.8504], [8.646, 15.253, 8.8504], [8.646, 12.4796, 8.8504], [4.5616, 11.093, 6.5], [0.8088, 2.7733, 8.8504], [4.5616, 5.5465, 6.5], [0.8088, 8.3198, 8.8504], [9.7864, 5.5465, 6.5], [6.0336, 8.3198, 8.8504], [9.7864, 11.093, 6.5], [6.0336, 13.8663, 8.8504], [2.2859, 2.7748, 11.1869], [4.8931, 12.4801, 11.1764], [4.8931, 4.1364, 11.1484], [4.023, 11.0931, 13.4403], [1.1211, 4.0518, 13.4658], [1.2498, 1.4253, 13.5253], [10.1451, 6.8824, 15.8053], [4.9554, 9.6787, 15.6831], [2.0383, 2.7901, 15.9687], [2.286, 8.3183, 11.187], [4.8931, 6.9567, 11.1484], [4.8931, 9.706, 11.1765], [4.275, 5.5466, 13.3869], [1.2496, 9.6678, 13.5253], [1.1211, 7.0412, 13.4658], [10.1304, 12.4144, 15.8102], [4.978, 4.2336, 15.7557], [2.0373, 8.303, 15.9679], [7.5284, 8.3262, 11.1791], [10.1238, 6.9597, 11.154], [10.1179, 9.7057, 11.1765], [9.4807, 5.5466, 13.384], [6.4227, 9.6896, 13.4725], [6.4078, 7.0943, 13.4602], [4.9783, 6.8591, 15.7553], [10.1447, 15.3038, 15.8058], [7.3955, 8.2883, 15.9912], [7.5284, 13.8599, 11.1791], [10.1179, 12.4804, 11.1765], [10.1238, 15.2264, 11.154], [9.3043, 11.0931, 13.4881], [6.4077, 3.9986, 13.4605], [6.423, 12.4964, 13.4722], [4.9557, 12.5076, 15.682], [10.1309, 9.7716, 15.8098], [7.3964, 13.8978, 15.992], [2.2893, 11.093, 11.2233], [3.6951, 2.8069, 13.573], [7.6299, 5.5464, 15.4397], [2.3032, 5.5466, 11.3061], [3.6951, 8.2862, 13.5734], [7.5141, 11.0931, 15.7202], [7.5343, 5.5465, 11.3107], [8.9465, 8.2914, 13.5711], [2.4035, 5.5465, 15.4447], [7.5321, 11.093, 11.2354], [8.9465, 13.8947, 13.5709], [2.4739, 11.0931, 15.8093], [4.3718, 0.0015, 17.8838]]}}}, "across [11-1]": {"the hops in one period of r²SCAN's route, each in some orientation and sense": [1, 1], "limiting hop": {"r²SCAN": 1, "PBEsol": 1, "RPBE": 1}, "migration barrier, eV": {"r²SCAN": 1.64, "PBEsol": 1.56, "RPBE": 1.52, "spread": "0.12 eV, or 8% of their mean size"}, "form 1 isn't on this route, whose barrier from its own lowest form is, in eV": {"r²SCAN": 0.44, "PBEsol": 0.44, "RPBE": 0.46}, "each method's limiting saddle over the plain Hf adatom on (112), eV": {"r²SCAN": 0.53, "PBEsol": 0.55, "RPBE": 0.51}, "activation energy, with its formation, eV": {"r²SCAN": 3.21, "PBEsol": 3.25, "RPBE": 2.98, "spread": "0.27 eV, or 9% of their mean size"}, "rates": {"r²SCAN unstable mode, i THz": 0.7, "r²SCAN Vineyard prefactor from form 1, in the fixed cell, THz": 17.0, "prefactor in a method with another limiting hop or lowest form, from r²SCAN's vibrations of those, as used, THz": {"PBEsol": 31.0}, "log10 of the passages over one such saddle each way, per second, over the number of defects in the lowest form": {"100 °C": {"r²SCAN": -9.0, "PBEsol": -7.5, "RPBE": -7.3, "spread": 1.7}, "300 °C": {"r²SCAN": -1.2, "PBEsol": -0.2, "RPBE": -0.2, "spread": 1.0}, "400 °C": {"r²SCAN": 0.9, "PBEsol": 1.8, "RPBE": 1.8, "spread": 0.9}}}, "log10 of the defect's own diffusion coefficient at 300 °C, in cm²/s": {"r²SCAN": -15.9, "PBEsol": -15.4, "RPBE": -15.0}, "log10 of δD, in cm³/s": {"100 °C": {"r²SCAN": -52.6, "PBEsol": -53.1, "RPBE": -49.4, "spread": 3.7}, "300 °C": {"r²SCAN": -37.5, "PBEsol": -37.8, "RPBE": -35.4, "spread": 2.4}, "400 °C": {"r²SCAN": -33.3, "PBEsol": -33.5, "RPBE": -31.5, "spread": 2.0}}, "limiting saddle, in r²SCAN": {"moving atoms": [{"element": "Hf", "off the straight line": 0.0, "neighbours": {"Hf": "1 at 2.64", "Al": "2 at 2.80"}, "moment": 1.11}], "structure": {"elements, in order": "Al24Hf8Al36Hf13", "positions": [[4.5616, 2.7733, 6.5], [1.9492, 1.3866, 6.5], [1.9492, 4.1599, 6.5], [0.8088, 11.093, 8.8504], [3.4212, 4.1599, 8.8504], [3.4212, 12.4796, 8.8504], [4.5616, 8.3198, 6.5], [1.9492, 6.9331, 6.5], [1.9492, 9.7064, 6.5], [0.8088, 5.5465, 8.8504], [3.4212, 9.7064, 8.8504], [3.4212, 6.9331, 8.8504], [9.7864, 8.3198, 6.5], [7.174, 6.9331, 6.5], [7.174, 9.7064, 6.5], [6.0336, 5.5465, 8.8504], [8.646, 9.7064, 8.8504], [8.646, 6.9331, 8.8504], [9.7864, 13.8663, 6.5], [7.174, 12.4796, 6.5], [7.174, 4.1599, 6.5], [6.0336, 11.093, 8.8504], [8.646, 15.253, 8.8504], [8.646, 12.4796, 8.8504], [4.5616, 11.093, 6.5], [0.8088, 2.7733, 8.8504], [4.5616, 5.5465, 6.5], [0.8088, 8.3198, 8.8504], [9.7864, 5.5465, 6.5], [6.0336, 8.3198, 8.8504], [9.7864, 11.093, 6.5], [6.0336, 13.8663, 8.8504], [2.3066, 2.7776, 11.1808], [4.899, 12.5028, 11.1548], [4.8962, 4.1497, 11.1582], [4.24, 11.093, 13.3588], [1.1832, 4.089, 13.4806], [1.1809, 1.5149, 13.4552], [10.1496, 6.8706, 15.7797], [4.9802, 9.724, 15.774], [2.1115, 2.7296, 16.0221], [2.3065, 8.316, 11.1807], [4.8962, 6.9434, 11.1582], [4.8989, 9.6832, 11.1547], [4.2142, 5.5465, 13.4187], [1.1814, 9.5788, 13.4553], [1.1831, 7.0048, 13.4809], [10.1936, 12.4276, 15.7925], [4.9783, 4.2175, 15.7772], [2.1149, 8.3652, 16.0245], [7.5253, 8.3199, 11.1771], [10.1166, 6.9531, 11.1433], [10.127, 9.6942, 11.1672], [9.4728, 5.5468, 13.3886], [6.4284, 9.62, 13.4848], [6.4069, 7.0455, 13.4586], [4.9784, 6.8754, 15.777], [10.1508, 15.3166, 15.7794], [7.3739, 8.2972, 15.9526], [7.5255, 13.8662, 11.1772], [10.1269, 12.4922, 11.1673], [10.1167, 15.2334, 11.1434], [9.4065, 11.0935, 13.4241], [6.4068, 4.0475, 13.4587], [6.4285, 12.5662, 13.4851], [4.9796, 12.4603, 15.7757], [10.1931, 9.7606, 15.7921], [7.373, 13.8885, 15.9523], [2.3005, 11.0933, 11.277], [3.7087, 2.7768, 13.5827], [7.6371, 5.5464, 15.4604], [2.3064, 5.5468, 11.2768], [3.7086, 8.316, 13.5821], [7.6201, 11.0927, 15.5525], [7.5365, 5.5466, 11.2908], [8.9443, 8.3164, 13.5633], [2.4144, 5.5472, 15.5431], [7.5314, 11.0931, 11.2748], [8.9443, 13.8705, 13.5638], [2.4249, 11.0939, 15.4137], [3.5861, -0.005, 17.7854]]}}}}, "for reference, copper's adatom on (111), calculated alike": {"migration barrier, eV": {"r²SCAN": 0.05, "PBEsol": 0.05, "RPBE": 0.05}, "activation energy, with its formation, eV": {"r²SCAN": 0.94, "PBEsol": 0.99, "RPBE": 0.75}}, "doubts": ["Some of these results are doubtful; see the notes after them."], "notes_on_the_results": {"doubts": ["A route's highest point is one of its forms, since no barrier beyond that was resolved.", "A limiting hop's elastic band was stopped when it had nearly converged, or the program doubted it.", "The search found other magnetic states, lower by up to 0.17 eV in r²SCAN and 0.04 eV in RPBE. Their energies are used, but their structures weren't relaxed again. r²SCAN tends to overstate metals' magnetism."]}, "run_times": ["r²SCAN relaxation of the crystal, and its stresses in each functional, in the DFT code (4 atoms): 100 s on 16 vCPUs (AMD EPYC).", "r²SCAN relaxation of the clean face in the DFT code (20 atoms): 13 s on 16 vCPUs (AMD EPYC 9755).", "r²SCAN relaxation, 8 runs (80 to 81 atoms): 11 to 18 s each on one H100.", "r²SCAN single point, with a search for lower electronic states, in the DFT code, 2 runs (80 to 81 atoms): 21 to 30 s each on one H100.", "PBEsol single point, with a search for lower electronic states, in the DFT code, 8 runs (80 to 81 atoms): 96 to 848 s each on 16 vCPUs (AMD EPYC, AMD EPYC 9R45, Intel Xeon, Intel Xeon 6975P-C, Intel Xeon Platinum 8488C).", "RPBE single point, with a search for lower electronic states, in the DFT code, 9 runs (80 to 81 atoms): 182 to 423 s each on 16 vCPUs (AMD EPYC 9R45, Intel Xeon, Intel Xeon 6975P-C, Intel Xeon Platinum 8488C).", "r²SCAN vibrations in the DFT code (80 atoms): 975 s on 16 vCPUs (AMD EPYC).", "search for forms and paths on a learned potential (81 atoms): 1,134 s on 16 vCPUs (AMD EPYC).", "r²SCAN single points on proposed structures in the DFT code, 4 runs (81 atoms): 15 to 20 s each on one H100.", "r²SCAN climbing-image elastic band in the DFT code, 3 runs (81 atoms): 398 to 802 s each on 16 vCPUs (AMD EPYC, Intel Xeon).", "r²SCAN single point, with a search for lower electronic states, in the DFT code, 8 runs (81 atoms): 447 to 2,143 s each on 16 vCPUs (AMD EPYC, AMD EPYC 9755, AMD EPYC 9R45, Intel Xeon, Intel Xeon 6975P-C, Intel Xeon Platinum 8259CL).", "PBEsol single point, with a search for lower electronic states, in the DFT code, 2 runs (81 atoms): 14 to 22 s each on one H100.", "RPBE single point, with a search for lower electronic states, in the DFT code (81 atoms): 19 s on one H100.", "r²SCAN vibrations, for some of the atoms, in the DFT code, 6 runs (81 atoms): 84 to 118 s each on one H100."]}